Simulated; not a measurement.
{"material": "amorphous As₃₇Se₆₃", "family": "infrared chalcogenide glasses", "design": {"base": "Se", "second": "As", "second_percent": 37, "third": null, "third_percent": 0, "fourth": null, "fourth_percent": 0}, "nominal_atomic_percent": {"As": 37.0, "Se": 63.0}, "method": "One cell of this glass, which learned potentials quenched from the melt and DFT then relaxed. One cell's values scatter about the glass's. The melts were cooled under a load, which was chosen to bring six trial glasses near their measured densities. So fast a quench leaves more disorder than a real glass has, and the composition may really crystallise or unmix. VASP then calculated the cells in r²SCAN+rVV10 at one k-point, without spin. A cell counts as relaxed if no force is over 0.15 eV/Å. A learned potential proposes how the ions follow a strain or a field, and directions in which it slides are pinned. That can leave one cell's modulus a fifth too high. The moduli are Voigt's averages, an upper bound. Neighbours are counted within 0.4 Å of the sum of their covalent radii but not across four-membered rings, and their means are over the atoms. The mean bond length averages each kind of bond's median. The formation energy is from the elements' crystals and molecules, whose runs had their own cutoff and k-meshes, with no correction. The electrons' responses are plain r²SCAN's. The spectrum is of independent electrons on a finer mesh, with the empty bands raised by HSE06's shift. Tauc's line is fitted where α is 100,000 to 400,000 per cm. The index is at 1550 nm, from that spectrum alone. The index leaves out the defects' absorption, below the Tauc gap or under 0.25 eV in r²SCAN. A nearly gapless cell's index can be a fifth from the others'.", "check_against_measurements": {"summary": "Against measurements on chalcogenide films and glasses, this method's mean error, and its root-mean-square error in a change, were: density 3% low and 4% (32 cases, and 1 with no value); Young's modulus 14% low and 20% (32 cases); index 7% high and 11% (18 cases); dielectric constant κ 4% high and 24% (8 cases, and 2 with no value); Tauc gap 22% low and 29% (27 cases). Over amorphous materials of all sorts, they were 1% high and 2% for 50 bond lengths, and 1% high and 13% for 53 coordination numbers. Between like materials the Tauc gap did no better than predicting no change. There were too few cases to judge dielectric constant κ. No formation energy or thermal conductivity was compared.", "properties": {"density": {"bar": "met", "least_change_taken_as_resolved": "10%"}, "Young's modulus": {"bar": "missed, with an error in a change of 20%, against a bar of 13% and 44% for predicting no change", "least_change_taken_as_resolved": "22%"}, "refractive index": {"bar": "missed, with an error in a change of 11%, against a bar of 3.5% and 22% for predicting no change", "least_change_taken_as_resolved": "13%"}, "mean bond length": {"bar": "missed, with an error in a change of 2.7% among films, against a bar of 2% and 22% for predicting no change", "least_change_taken_as_resolved": "4%"}, "mean coordination number": {"bar": "missed, with an error in a change of 13% (15% among films), against a bar of 10% and 69% for predicting no change", "least_change_taken_as_resolved": "17%"}}, "failed": {"Tauc gap, between like materials": "an error in a change of 29%, against a bar of 9% and 24% for predicting no change"}}, "atoms_in_the_cell": {"As": 36, "Se": 62}, "density_g_per_cm3": 4.369, "youngs_modulus_gpa": 12.948, "mean_coordination": 2.367, "mean_bond_length_angstrom": 2.422, "formation_energy_ev_per_atom": -0.016, "static_dielectric_constant": 11.134, "refractive_index": 2.862, "tauc_gap_ev": 1.446, "bulk_modulus_gpa": 12.097, "shear_modulus_gpa": 4.898, "electronic_dielectric_constant": 7.813, "hse06_gap_between_levels_at_gamma_ev": 1.512, "failures": [], "structure_from_the_learned_potential": {"cubic_cell_side_angstrom": 14.246, "positions_angstrom": {"As": [[13.904, 0.521, 12.988], [3.968, 9.57, 3.419], [1.625, 0.791, 4.922], [2.115, 12.53, 13.592], [12.354, 9.742, 7.451], [0.176, 1.65, 9.51], [10.502, 1.092, 14.22], [4.804, 12.725, 11.226], [7.296, 8.727, 8.529], [7.349, 8.401, 4.903], [9.322, 13.381, 4.358], [6.729, 7.193, 11.665], [3.854, 7.583, 5.812], [2.974, 0.837, 7.114], [11.711, 4.167, 2.908], [9.521, 9.57, 2.267], [4.336, 10.076, 13.186], [10.983, 10.134, 9.547], [8.302, 12.559, 1.011], [14.219, 12.908, 7.627], [7.343, 11.652, 6.355], [2.999, 5.542, 2.891], [11.152, 2.967, 10.305], [12.005, 4.198, 13.564], [5.823, 4.985, 14.159], [11.744, 1.078, 3.288], [14.239, 5.494, 10.998], [4.641, 2.777, 2.416], [1.441, 8.212, 12.436], [0.592, 6.969, 5.295], [8.175, 3.032, 8.855], [12.919, 10.922, 2.423], [2.292, 10.628, 1.985], [5.25, 8.326, 0.427], [4.094, 2.804, 12.017], [11.259, 10.704, 13.359]], "Se": [[9.809, 4.721, 9.379], [8.134, 13.932, 6.5], [1.513, 5.231, 6.738], [7.932, 5.986, 13.376], [0.564, 7.699, 10.198], [1.264, 13.92, 1.189], [5.831, 10.118, 2.028], [7.834, 11.094, 8.646], [3.007, 7.766, 0.908], [5.366, 0.837, 6.532], [9.801, 3.204, 13.247], [6.164, 3.043, 5.85], [12.265, 9.459, 11.459], [13.2, 2.52, 1.966], [9.853, 2.534, 2.895], [0.617, 9.969, 3.558], [4.9, 1.639, 10.012], [5.877, 6.492, 5.065], [11.446, 12.501, 9.592], [0.17, 2.691, 5.275], [2.995, 12.937, 2.494], [1.33, 5.849, 12.988], [11.96, 5.883, 11.844], [0.305, 13.103, 5.236], [4.047, 5.079, 11.108], [3.914, 11.188, 5.196], [8.69, 7.4, 3.169], [3.028, 13.049, 8.092], [4.101, 13.86, 13.242], [3.196, 6.482, 7.827], [0.45, 2.486, 11.78], [6.282, 11.006, 12.139], [12.652, 7.364, 7.912], [12.912, 3.275, 8.6], [6.444, 4.433, 2.183], [8.414, 0.107, 13.623], [4.563, 9.623, 6.882], [8.433, 3.017, 6.437], [0.622, 5.862, 3.144], [0.662, 13.035, 11.709], [12.252, 1.9, 5.56], [6.509, 0.111, 10.744], [6.125, 2.768, 13.266], [8.64, 8.011, 10.438], [0.331, 10.533, 7.952], [9.719, 1.254, 9.368], [7.355, 13.603, 3.02], [2.201, 2.618, 8.616], [11.671, 9.049, 3.218], [11.682, 0.09, 12.296], [2.906, 3.891, 1.125], [9.836, 8.896, 14.179], [6.109, 5.512, 10.043], [3.538, 8.728, 11.362], [11.44, 5.709, 1.104], [10.556, 12.557, 1.718], [11.786, 12.94, 7.328], [3.5, 3.555, 4.43], [8.825, 7.938, 6.833], [9.385, 11.081, 5.152], [12.52, 6.451, 5.745], [13.414, 10.272, 0.138]]}}, "structure_relaxed_by_dft": {"cubic_cell_side_angstrom": 14.237, "positions_angstrom": {"As": [[13.597, 0.491, 12.989], [3.854, 9.473, 3.397], [2.35, 0.883, 5.134], [1.97, 12.535, 13.532], [12.146, 9.64, 7.464], [14.102, 1.598, 9.538], [10.286, 1.054, 14.166], [4.649, 12.818, 11.16], [7.316, 8.704, 8.533], [7.462, 8.144, 5.027], [9.585, 13.128, 3.969], [6.652, 7.212, 11.722], [4.066, 7.363, 5.856], [3.007, 0.77, 7.577], [11.898, 4.169, 2.907], [9.437, 9.314, 2.328], [4.223, 10.077, 13.151], [10.92, 10.24, 9.599], [8.038, 12.423, 0.946], [0.18, 12.549, 6.994], [7.398, 11.688, 6.234], [2.965, 5.649, 2.985], [10.908, 3.135, 10.337], [11.801, 4.152, 13.581], [5.767, 5.072, 14.179], [12.089, 0.995, 3.109], [14.121, 5.399, 10.988], [4.686, 2.945, 2.58], [1.325, 8.153, 12.422], [0.489, 7.001, 5.328], [8.116, 3.455, 8.408], [12.788, 10.879, 2.461], [2.183, 10.56, 1.966], [5.194, 8.34, 0.417], [4.043, 2.865, 12.029], [11.133, 10.595, 13.402]], "Se": [[9.721, 4.997, 9.383], [8.46, 13.806, 6.68], [1.46, 5.357, 6.839], [7.908, 5.991, 13.402], [0.42, 7.627, 10.195], [1.079, 13.918, 1.078], [5.731, 10.145, 2.03], [7.712, 11.104, 8.558], [2.924, 7.772, 0.908], [6.599, 1.064, 6.666], [9.546, 3.217, 13.35], [7.27, 2.611, 5.083], [12.184, 9.437, 11.48], [13.359, 2.577, 1.791], [10.139, 2.418, 2.967], [0.518, 10.014, 3.593], [5.002, 1.897, 9.991], [6.203, 6.207, 5.738], [11.841, 12.509, 9.636], [0.67, 2.604, 4.965], [2.784, 12.98, 2.468], [1.256, 5.771, 12.96], [11.83, 5.847, 11.854], [1.149, 13.056, 4.765], [4.022, 5.137, 11.12], [3.747, 10.956, 5.301], [8.786, 7.114, 3.274], [1.976, 13.074, 8.479], [3.954, 13.919, 13.179], [2.938, 6.847, 7.901], [0.212, 2.434, 11.819], [6.103, 11.039, 11.997], [12.496, 7.307, 7.895], [12.656, 3.269, 8.616], [6.355, 4.728, 2.269], [8.201, 14.215, 13.589], [4.914, 9.462, 6.755], [9.103, 3.665, 6.205], [0.564, 5.864, 3.189], [0.401, 12.977, 11.754], [12.802, 1.699, 5.384], [6.408, 0.175, 10.66], [5.99, 2.771, 13.452], [8.537, 8.252, 10.591], [0.244, 10.282, 7.745], [9.301, 1.576, 9.362], [7.381, 13.469, 3.068], [1.827, 2.598, 8.599], [11.622, 8.93, 3.245], [11.383, 0.158, 12.149], [2.911, 3.947, 1.26], [9.795, 8.72, 14.203], [6.113, 5.511, 10.088], [3.397, 8.72, 11.338], [11.407, 5.697, 1.146], [10.348, 12.365, 1.673], [12.162, 13.353, 7.506], [3.643, 3.781, 4.628], [9.028, 8.024, 6.948], [9.486, 10.979, 5.177], [12.388, 6.44, 5.709], [13.323, 10.28, 0.183]]}}, "run_times": ["melt and quench on a learned NEP in LAMMPS, and an anneal on PET-MAD-S 1.6, 6 runs (98 to 102 atoms): 1,052 to 1,297 s each on 4 vCPUs (AMD EPYC).", "r²SCAN+rVV10 relaxation in VASP, 6 runs (98 to 102 atoms): 506 to 2,327 s each on 16 vCPUs (AMD EPYC, Intel Xeon).", "r²SCAN response to a field in VASP, 4 runs (98 to 102 atoms): 880 to 3,497 s each on 16 vCPUs (AMD EPYC, Intel Xeon).", "r²SCAN+rVV10 force constants in VASP, 4 runs (98 to 102 atoms): 329 to 650 s each on 16 vCPUs (AMD EPYC, Intel Xeon).", "r²SCAN+rVV10 elastic constants in VASP, 6 runs (98 to 102 atoms): 625 to 1,636 s each on 16 vCPUs (AMD EPYC, Intel Xeon).", "HSE06 levels in VASP, 4 runs (98 to 102 atoms): 134 to 253 s each on 16 vCPUs (AMD EPYC, Intel Xeon).", "r²SCAN optical spectrum in VASP, 4 runs (98 to 102 atoms): 383 to 492 s each on 16 vCPUs (AMD EPYC, Intel Xeon)."]}